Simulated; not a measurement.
{"material": "amorphous Al₇₁Mg₂₉ oxide", "nominal_atomic_percent": {"Al": 30.15, "Mg": 12.31, "O": 57.54}, "how_its_cells_were_made": "The learned potential PET-MAD-S 1.6 cooled 6 melts of about 99 atoms (starting temperature 3100 to 3300 K) at 69 to 72 K/ps, with its pressure corrected to DFT's, to 45% of their starting temperature, and then to 300 K in a few ps. VASP, in r²SCAN+rVV10 without spin, then relaxed each glass's atoms and volume at 0 K. Springs kept the hot anions from pairing. So fast a quench leaves more disorder than a real glass has, and the composition may really crystallise or unmix.", "cell": "Number 5 of 6. One cell's values scatter about the glass's.", "atoms_in_the_cell": {"Al": 30, "Mg": 12, "O": 57}, "structure": {"method": "A learned potential's quench, last relaxed in r²SCAN+rVV10 by our DFT code.", "cubic_cell_side_angstrom": 10.245, "positions_angstrom": {"Al": [[1.05, 5.83, 5.78], [7.82, 3.17, 6.68], [5.49, 0.5, 3.02], [5.99, 4.28, 3.8], [0.79, 3.4, 9.27], [2.25, 5.75, 2.13], [3.59, 4.98, 5.15], [3.12, 0.64, 7.84], [10.11, 1.28, 7.58], [8.32, 3.49, 9.39], [2.17, 0.38, 3.07], [9.12, 7.51, 4.69], [8.68, 4.91, 4.66], [3.24, 3.07, 3.14], [7.26, 10.01, 5.19], [0.66, 8.28, 1.82], [7.28, 5.4, 1.69], [1.01, 9.68, 5.8], [8.89, 5.71, 7.55], [3.84, 0.02, 0.59], [7.95, 2.21, 3.42], [8.24, 9.42, 2.75], [4.95, 1.94, 5.82], [5.64, 2.73, 0.94], [2.95, 7.9, 4.09], [5.99, 9.28, 7.64], [6.87, 7.32, 9.53], [9.92, 3.77, 1.57], [3.91, 7.1, 9.95], [2.6, 3.6, 7.32]], "Mg": [[3.81, 6.96, 7.17], [5.78, 1.85, 8.73], [1.56, 8.91, 8.95], [1.01, 6.16, 9.24], [0.55, 2.74, 4.92], [8.9, 8.76, 7.72], [0.06, 0.53, 0.36], [6.09, 7.19, 5.03], [5.55, 4.72, 8.1], [3.51, 4.15, 0.16], [7.07, 0.23, 0.42], [5.42, 7.92, 2.02]], "O": [[7.48, 9.88, 6.87], [1.93, 7.36, 2.73], [2.23, 4.35, 8.97], [3.83, 0.3, 2.44], [5.24, 1.0, 0.28], [1.27, 2.3, 7.99], [0.06, 2.51, 0.34], [2.15, 9.62, 7.12], [10.18, 5.97, 4.43], [1.26, 9.97, 1.76], [2.69, 7.28, 8.71], [5.06, 3.51, 9.53], [5.24, 5.48, 4.79], [0.67, 7.78, 0.16], [2.65, 6.69, 5.43], [7.52, 4.5, 7.95], [7.3, 3.35, 4.68], [9.34, 3.84, 5.94], [8.3, 7.05, 8.55], [7.23, 2.3, 10.11], [8.28, 0.6, 4.01], [9.78, 4.55, 8.92], [6.84, 6.93, 1.0], [6.15, 2.6, 6.89], [3.43, 2.09, 6.78], [8.76, 10.2, 1.28], [4.53, 3.06, 4.42], [4.62, 7.91, 3.75], [5.65, 0.57, 4.83], [2.09, 9.45, 4.4], [1.93, 2.02, 3.62], [1.84, 4.19, 5.78], [2.66, 0.31, 9.55], [3.81, 2.85, 1.54], [3.92, 4.85, 6.96], [9.95, 8.53, 5.89], [0.23, 1.02, 5.88], [8.7, 2.23, 7.95], [4.22, 8.55, 0.59], [9.44, 3.16, 3.16], [6.45, 1.92, 2.5], [5.37, 7.99, 6.67], [6.49, 9.52, 2.26], [9.55, 8.21, 2.99], [7.6, 5.55, 3.4], [10.1, 10.09, 8.64], [2.88, 4.78, 3.46], [4.86, 0.35, 7.76], [8.16, 6.25, 5.86], [8.44, 4.44, 0.82], [1.03, 4.82, 1.34], [3.49, 5.92, 0.91], [6.7, 9.05, 9.25], [0.37, 6.26, 7.3], [5.33, 6.51, 9.02], [7.54, 8.45, 4.41], [5.92, 4.31, 1.99]]}}, "density": {"method": "The volume that VASP's r²SCAN+rVV10 gave after the learned potential's quench.", "known_error": "It was 4% from the measured density (root mean square) in 45 oxide glasses and dense films.", "g_per_cm3": 3.11}, "thermal_conductivity": {"method": "Calculated by the harmonic theory of Allen and Feldman, in r²SCAN+rVV10 without spin, by our plane-wave PAW DFT code. That relaxed the cell's atoms again at its volume, to 0.003 eV/Å, and found its force constants by perturbation theory, at 500 eV and Γ. They were interpolated to 4×4×4 wavevectors, with the long-ranged forces of the Born charges. A mode's diffusivity sums its couplings to the others by the heat flux, and we gave that sum's delta function a Gaussian's standard deviation of 1.5 meV, which is four spacings of the lower half of the modes. The modes have Bose–Einstein statistics, and the structure is frozen at every temperature. Anharmonicity, the long free paths of sound waves, any electrons' heat and a film's interfaces are left out.", "known_error": "It usually reads low, and it failed its check on films. For about 55 bulk oxide glasses at room temperature, it gave a median 0.8 of the measured value, and 0.65 to 1.1 for eight in ten. About a quarter of those were measured as diffusivities, which we multiplied by our own heat capacities. For 19 oxide and nitride films the median was 0.8 too, but that range was 0.5 to 1.6, and it predicted the changes between one laboratory's films no better than assuming none. In–Zn and In–Ga–Zn oxides read 0.45 to 0.75, and no oxide of Hf or Zr could be checked. Other temperatures are nearly unchecked, and the cold values can be much lower still, as Si₃N₄'s was at 100 K.", "cautions": ["Some of these results are doubtful; see the notes after them."], "at_300_k_w_per_m_k": 1.59, "along_x_y_and_z_at_300_k_w_per_m_k": [1.55, 1.56, 1.66], "by_temperature_w_per_m_k": {"100 K": 0.636, "150 K": 0.999, "200 K": 1.26, "250 K": 1.45, "300 K": 1.59, "400 K": 1.76, "500 K": 1.86, "600 K": 1.92}, "notes_on_the_results": {"cautions": ["In this cell, halving or doubling the Gaussian changes the value at 100 K by 10%."]}}, "dielectric_response": {"method": "Perturbation theory in r²SCAN+rVV10 by our DFT code, on a shifted 2×2×2 mesh, with the ions' part from the harmonic modes at Γ. One soft mode can dominate that part in a cell.", "known_error": "These weren't themselves checked against measurements. In 356 oxide cells both constants were a median 2% above those of a method in VASP, whose static constant erred by about 25% against measured oxides. That one was 1.6 to 1.8 times too high for five of nine films with much La or Zr, and only 0.4 to 0.6 of the four highest measured constants, those of Nb₂O₅, SrTa₂O₆, LaLuO₃ and a bismuth borate.", "electronic_dielectric_constant": 2.82, "static_dielectric_constant": 9.08, "mean_born_charges_e": {"Al": 2.68, "Mg": 2.02, "O": -1.83}}, "run_times": ["r²SCAN+rVV10 relaxation, perturbation theory with a field and Allen–Feldman sums in our DFT code (99 atoms): 358 s on 16 vCPUs (AMD EPYC)."]}